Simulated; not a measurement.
{"formula": "V(CO3)2", "space_group": "C2/c", "property": "band gap", "method": {"name": "HSE06, without phonons or spin–orbit coupling", "program": "dft", "known_error": "In our tests on seven magnetic oxides of Ti or V, HSE06's gap was 0.9 to 2.2 eV wider than the measured one."}, "notes": ["The least direct gap is taken within one spin.", "HSE06's band edges were sought on its k-mesh, at points where the ground state's bands lie at or near their edges, and where its own levels pointed to a narrower gap. So a place that symmetry doesn't fix is usually taken from those bands, and is only rough.", "HSE06 can hold up moments and open a false gap in a compound that is really a metal, as many with one d electron or a mixed valence are.", "Coordinates of k are in the reciprocal axes of the conventional cell.", "The remaining notes are on the crystal's structure and ground state.", "r²SCAN+U can choose the wrong magnetic order, or give one to a crystal that really has none.", "A U can give moments to a compound with one d electron that really has none, as it does the metal SrVO₃, and VO₂, whose ions really pair."], "caution": "The crystal's structure or ground state is in some doubt; see the notes after the results.", "structure": {"cell": {"a": 8.072, "b": 8.996, "c": 6.406, "beta": 106.87}, "sites": [["V", "4e", 0, 0.1736, 0.25], ["C", "8f", 0.2072, 0.1019, 0.7], ["O", "8f", 0.0865, 0.1709, 0.5496], ["O", "8f", 0.1521, 0.3343, 0.2096], ["O", "8f", 0.1811, 0.0288, 0.2562]], "relaxed_in": "r²SCAN+U (U = 1 eV on V)", "starting_structure": "a calculated one from the Alexandria database"}, "values": {"band_gap_eV": 2.42, "gap_type": "indirect", "valence_top_at": "Γ", "conduction_bottom_at": "zone-boundary point k = (0, 1, 0)", "least_direct_gap_eV": 2.74, "least_direct_gap_at": "near k = (0.11, 0, 0.19)", "sizes_of_the_largest_moments_within_atomic_spheres_μB": {"V": 0.8}}, "ground_state": {"method": "r²SCAN+U", "program": "dft", "energy_above_hull_meV_per_atom": 77, "band_gap_eV": 0.89, "magnetic_order": "ferromagnetic", "kind_of_order_is_decided_in_this_method": false}, "notes_on_the_results": {"notes": ["Both edges belong to the majority spin.", "The remaining notes are on the crystal's structure and ground state.", "Another structure of this formula, one from the Materials Project in space group P2_1/c, lies 23 meV per atom below the crystal.", "The magnetic order is undecided, since the lowest states are too close to rank with confidence.", "The gap depends on the order: in r²SCAN+U and on the same k-points, another state, with opposed spins and no net moment, has a gap that is 0.23 eV wider."]}, "run_times": {"this_property": ["HSE06 single point with band energies (18 atoms, 45 k-points, bands at 6 k-points, spin-polarised): 50 s on 16 vCPUs (AMD EPYC)."]}}